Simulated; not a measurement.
{"formula": "HfAu5", "space_group": "Cmmm", "property": "relaxed structure and formation energy", "method": {"name": "r²SCAN", "program": "our DFT code", "known_error": "On alloys and other crystals with few anions or none in our tests, it missed measured formation enthalpies by 0.05 eV per atom and volumes by 1.5% on average. Its competing phases and elements may have used any of our builds. Put on one zero, their energies agreed within 0.13 meV per atom in nine of ten, but about one magnetic run in fifty ended in another state."}, "notes": ["A learned potential took the relaxation's first steps, and DFT finished it. No distortion of lower symmetry was looked for, except any that an order of spins or orbitals brings, so the crystal may be unstable against one.", "The values with spin–orbit coupling rest on a further run, with no atom moved. All the others leave it out. In our tests on six compounds, our DFT code and VASP differed by 0.01 eV per atom on average in the coupling's effect on the formation energy.", "The hull is built from a list of measured and predicted phases of these elements, in the same method. Most of those were relaxed by a learned potential and then loosely by DFT, which in a few left the potential's cell as it was.", "In our tests the cohesive energies of 22 transition metals missed by 0.4 eV per atom on average, and a compound carries its elements' errors in proportion.", "The states at the Fermi level are averaged over about 0.1 eV.", "A label such as Au1 counts that element's sites, in the structure's order.", "The formation energy is relative to hcp Hf and fcc Au."], "values": {"formation_energy_eV_per_atom": -0.269, "energy_above_hull_meV_per_atom": 92, "cohesive_energy_eV_per_atom": 4.18, "band_gap_eV": 0.0, "states_at_fermi_level_per_eV_per_atom": 0.41, "unenhanced_sommerfeld_coefficient_mJ_per_K2_per_mol_of_atoms": 0.96, "density_g_per_cm3": 17.84, "volume_Å3_per_atom": 18.04, "magnetic_order": "none", "formation_energy_with_spin_orbit_eV_per_atom": -0.285, "band_gap_with_spin_orbit_eV": 0.0, "states_at_fermi_level_with_spin_orbit_per_eV_per_atom": 0.42, "dimensions_of_bonding": 3, "is_polar": false, "nearest_neighbours_Å": {"Au–Au": 2.84, "Hf–Au": 2.85}, "neighbours": {"Hf": "12 Au (4 at 2.85, 4 at 2.94 and 4 at 3.00 Å) [cuboctahedron]", "Au1": "8 Au (4 at 2.84 and 4 at 2.95 Å) and 4 Hf at 3.00 Å [cuboctahedron]", "Au2": "10 Au at 2.84 to 3.03 Å and 2 Hf at 2.94 Å [cuboctahedron]", "Au3": "2 Hf at 2.85 Å and 10 Au at 2.92 to 3.02 Å [cuboctahedron]"}, "lowest_mixture_of_other_formulas": [{"formula": "HfAu4", "space_group": "Pnma", "share_of_atoms": 0.833, "formation_energy_eV_per_atom": -0.433, "structure_is_by_analogy": true}, {"formula": "Au", "share_of_atoms": 0.167}], "energy_above_that_mixture_meV_per_atom": 92}, "structure": {"cell": {"a": 4.388, "b": 12.045, "c": 4.096}, "sites": [["Hf", "2a", 0, 0, 0], ["Au", "2c", 0.5, 0, 0.5], ["Au", "4i", 0, 0.337, 0], ["Au", "4j", 0, 0.164, 0.5]], "relaxed_in": "r²SCAN", "before_relaxation": {"source": "a calculated one from the Alexandria database", "space_group": "Cmmm", "cell": {"a": 4.392, "b": 12.233, "c": 4.132}, "sites": [["Hf", "2a", 0, 0, 0], ["Au", "2c", 0.5, 0, 0.5], ["Au", "4i", 0, 0.3372, 0], ["Au", "4j", 0, 0.1635, 0.5]]}}, "notes_on_the_results": {"notes": ["Another structure of this formula, one from Alexandria in space group C2/m, lies 28 meV per atom below the crystal. That structure has a formation energy of −0.297 eV per atom and 18.0 Å³ per atom, and is listed with 6 atoms in its primitive cell. On its own mesh of k-points, that structure's gap is zero in r²SCAN.", "No lower state came from starting with parallel or opposed spins."]}, "run_times": {"relaxation_and_ground_state": ["The learned potential PET-MAD, first guess at the structure, which DFT may not use (6 atoms): 12 s on 4 vCPUs (AMD EPYC).", "Our DFT code, r²SCAN single point, 8 runs: from 12 s (6 atoms, 120 k-points, spin-polarised) to 44 s (12 atoms, 144 k-points, spin-polarised, light settings) on 4 vCPUs (Intel Xeon), summing to 3.1 min.", "Our DFT code, r²SCAN single point, 2 runs (12 atoms, 144 k-points, spin-polarised, light settings): 23 s each on 16 vCPUs (Intel Xeon).", "Our DFT code, r²SCAN relaxation (6 atoms, 324 k-points, 5 steps): 26 s on 4 vCPUs (Intel Xeon).", "Our DFT code, r²SCAN relaxation (6 atoms, 768 k-points, 4 steps): 15 s on 16 vCPUs (Intel Xeon).", "Our DFT code, r²SCAN single point with band energies (6 atoms, 400 k-points, bands at 316 k-points): 9 s on 16 vCPUs (Intel Xeon).", "Our DFT code, r²SCAN single point with density of states (6 atoms, 192 k-points, 1,536-point k-mesh for the density of states): 26 s on 4 vCPUs (Intel Xeon).", "Our DFT code, r²SCAN+SOC single point with density of states (6 atoms, 192 k-points, 1,536-point k-mesh for the density of states): 26 s on 16 vCPUs (Intel Xeon).", "Together these used 42 vCPU-minutes."]}}